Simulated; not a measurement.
{"what": "The passage of one Cr atom through monolayer 1H-MoS₂ with no defect, at 6% biaxial tension.", "series": ["Metals through monolayer 1H-MoS₂ with no defect, at 6% biaxial tension (the metal changes)", "Cr through monolayer 1H-MoS₂ with no defect, under biaxial tension (the strain changes)"], "method": "Plane-wave PAW DFT in our DFT code, with a smooth cutoff about 480 eV, Gaussian smearing of 0.01 eV, a dipole correction and a search for lower electronic states at each minimum and top. Structures, and every value that names no other method, are from r²SCAN+rVV10 on Γ alone, at its own lattice constant. The values of HSE06+rVV10, rev-vdW-DF2, RPBE are single points at those structures, and not their own minima or saddles. HSE06's rVV10 has our DFT code's own fitted damping. RPBE has no dispersion. Each value under energies includes the change that r²SCAN+rVV10 gave on a Γ-centred 3×3 k-mesh. The periodic cell is neutral, with one guest, and the sheet free-standing, with no substrate, metal film or field. Energies are static, with no zero-point or thermal terms, and with collinear spin and no spin–orbit coupling.", "search": "The learned potential PET-MAD-S 1.6 proposed the structures: it dropped the atom on up to ten spots of each face (or of one, where they're alike) and put it at 16 random places in the sheet, all within 2.5 Å of the cell's middle, and relaxed 12 ways through, of which 2 had their minima relaxed in DFT. The minima and tops given here were then relaxed in r²SCAN+rVV10, with every atom free and the cell fixed, the tops by a climbing elastic band. The atom was also dropped on any of the usual sites that those lacked, and straight over the potential's best landing, in r²SCAN+rVV10 itself. The path is the lowest over all those hops, which may be joined through copies by symmetry. Hops that looked far lower than the highest weren't climbed. No path was tried on which the atom stays behind in place of one of the sheet's, so a lower route may exist. The landings and the path were chosen on the coarser k-mesh. In choosing the deepest minimum, one more within 0.15 eV of the lowest was also compared on the finer one.", "lab_check": "The barriers are unchecked, as we found no measured one for a metal's passage through a known opening. Against related measurements, mostly on supported sheets or bulk crystals, r²SCAN+rVV10 missed two of our marks. Taking a top under the free atom's energy plus 0.3 eV as passable, it gave 4 of 5 reported outcomes (3 of them inferred with DFT's help), but not the only one that was blocked, Au at bilayer silica. For K on graphene it gave a binding 46% (0.46 eV) stronger, and a height just over 7% lower, than those on graphite, against marks of 25% and 7%. It met our marks on 6 bond lengths in graphene's holes (1.2% off on average; 4 are EXAFS fits of N-doped carbon powders) and on adatoms' sites and magnetism (5 of 6 right, but not Co's site).", "known_errors": "The search can miss a lower path or minimum. A second one, with other random starts and twice the effort, moved 5 of 58 random cases' barriers by over 0.1 eV: one down by 0.4 eV (53%), and four up by 8 to 14%. Another learned potential led DFT to a barrier over 0.1 eV lower in 2 of 27 (by 4 to 5%), and to such a deeper minimum in 1 of 28 (by 7% of its binding). Cells about twice as large moved 10 barriers by 0.05 eV on average (1.5% of their mean, but 45% of the smallest), and their binding energies by up to 7%, though the cases that depend most on the k-mesh weren't among them. In 4 cases VASP, on the same structures, differed by up to 0.02 eV in the barrier (at most 8%) and up to 0.13 eV in the binding energy (29% of that one).", "definitions": "A minimum counts if the guest has pulled none of the sheet's atoms from its place, or else only where no other was found. A landing is the lowest such one that an atom dropped from that side relaxed into, which can lie within the sheet, or at which the proposed paths stopped at over 2.1 Å from the middle on that side, if the way from there has the same top. A barrier is the path's top over that landing, so it leaves out the energy to get away again afterwards. The binding energy is the free atom's and the empty sheet's, less that of the deepest minimum that counts, which needn't lie on the path. A height is over the sheet's middle plane, as that lies about the atom. The solid metal is antiferromagnetic bcc Cr.", "empty_sheet": {"cell": "Mo27S54", "unstrained_lattice_constant_A": 3.172, "faces_are_alike": true, "widest_straight_channel_radius_to_the_nuclei_A": 1.94, "cell_moment_muB": {"r²SCAN+rVV10": 0.0, "HSE06+rVV10": 0.0, "rev-vdW-DF2": 0.0, "RPBE": 0.0}, "highest_filled_and_lowest_empty_level_from_the_upper_vacuum_eV": {"r²SCAN+rVV10": [-5.82, -5.29], "HSE06+rVV10": [-6.12, -5.25]}}, "free_atom_moment_muB": {"r²SCAN+rVV10": 6.0, "HSE06+rVV10": 6.0, "rev-vdW-DF2": 6.0, "RPBE": 6.0}, "outcome": "In r²SCAN+rVV10 the cell's moment is 6 μB at the upper landing and 2 at the top, so the barrier assumes that the spin changes freely on the way.", "energies": {"barrier_from_above_eV": {"r²SCAN+rVV10": 1.06, "HSE06+rVV10": 1.14, "rev-vdW-DF2": 0.77, "RPBE": 0.94}, "binding_energy_eV": {"r²SCAN+rVV10": 2.19, "HSE06+rVV10": 2.3, "rev-vdW-DF2": 2.06, "RPBE": 1.45}, "top_over_the_free_atom_eV": {"r²SCAN+rVV10": -1.14, "HSE06+rVV10": -1.17, "rev-vdW-DF2": -1.29, "RPBE": -0.52}, "deepest_minimum_over_the_solid_metal_eV": {"r²SCAN+rVV10": 1.55}, "top_over_the_solid_metal_eV": {"r²SCAN+rVV10": 2.61}}, "rates": {"about": "log₁₀ of the passages a second of an atom at the upper landing, by Arrhenius's law with an assumed, and not calculated, attempt frequency of 10¹³ per second. It leaves out getting away on the far side, and the atom's leaving by easier ways.", "at_100_C": {"r²SCAN+rVV10": -1.3, "HSE06+rVV10": -2.4, "rev-vdW-DF2": 2.6, "RPBE": 0.3, "spread_in_decades": 5.0}, "at_400_C": {"r²SCAN+rVV10": 5.1, "HSE06+rVV10": 4.5, "rev-vdW-DF2": 7.2, "RPBE": 6.0, "spread_in_decades": 2.8}}, "landing_from_above": {"height_A": 2.8, "nearest_neighbours_A": {"S": [2.39, 2.39, 2.39], "Mo": [2.81]}, "guest_hirshfeld_moment_muB": 4.2, "guest_bader_charge_e": 0.98, "largest_move_of_a_sheet_atom_A": 0.06, "cell_moment_muB": {"r²SCAN+rVV10": 6.0, "HSE06+rVV10": 6.0, "rev-vdW-DF2": 4.0, "RPBE": 6.0}, "about_the_moments": "On the finer k-mesh r²SCAN+rVV10 gives the cell 4.22 μB, so these moments, and the splitting of any levels, come partly from the coarser one.", "highest_filled_and_lowest_empty_level_from_the_upper_vacuum_eV": {"r²SCAN+rVV10": [-5.04, -4.88], "HSE06+rVV10": [-5.32, -4.86]}}, "top_of_the_path": {"height_A": 1.35, "nearest_neighbours_A": {"S": [2.21, 2.32, 2.37], "Mo": [2.5, 2.68, 2.96]}, "guest_hirshfeld_moment_muB": 3.1, "guest_bader_charge_e": 0.98, "sheet_bonds_opened": ["Mo–S from 2.45 to 3.91 Å"], "largest_move_of_a_sheet_atom_A": 0.98, "cell_moment_muB": {"r²SCAN+rVV10": 2.0, "HSE06+rVV10": 2.0, "rev-vdW-DF2": 2.0, "RPBE": 2.0}, "highest_filled_and_lowest_empty_level_from_the_upper_vacuum_eV": {"r²SCAN+rVV10": [-5.73, -5.45], "HSE06+rVV10": [-6.06, -5.4]}, "energy_of_bending_the_sheet_alone_eV": 3.25}, "path": {"about": "From above to below, in r²SCAN+rVV10, without the finer mesh. Energies count from the landing from above, and the images' include the smearing's entropy.", "steps": [{"minimum_eV": 0.0, "height_A": 2.8, "nearest_neighbours_A": {"S": [2.39, 2.39, 2.39], "Mo": [2.81]}}, {"hop": "climbed", "top_eV": 1.08, "images_height_A": [2.8, 2.6, 2.27, 1.96, 1.68], "images_eV": [0.0, 0.39, 0.58, 1.08, 0.89], "images_cell_moment_muB": [6.0, 4.0, 4.0, 2.0, 2.0]}, {"minimum_eV": 0.89, "height_A": 1.68, "nearest_neighbours_A": {"S": [2.24, 2.24, 2.4], "Mo": [2.3]}}, {"hop": "climbed", "images_height_A": [1.68, 2.37, 1.35, 0.36, -0.0], "images_eV": [0.89, 0.78, 1.17, 1.0, 0.78], "images_cell_moment_muB": [2.0, 4.0, 2.0, 0.0, 2.0], "its_dips_relaxed": [{"minimum_eV": 0.0, "height_A": 2.8, "nearest_neighbours_A": {"S": [2.38, 2.39, 2.39], "Mo": [2.81]}}]}, {"minimum_eV": 0.78, "height_A": -0.0, "nearest_neighbours_A": {"Mo": [2.37, 2.39, 2.39], "S": [2.38, 2.38, 2.39, 2.39, 2.42, 2.42]}}, {"hop": "climbed", "images_height_A": [-0.0, -1.35, -2.42, -2.63, -2.43, -1.68], "images_eV": [0.78, 1.17, 0.4, 0.17, 0.52, 0.89], "images_cell_moment_muB": [2.0, 2.0, 4.0, 4.0, 4.0, 2.0], "its_dips_relaxed": [{"minimum_eV": 0.15, "height_A": -2.67, "nearest_neighbours_A": {"S": [2.33, 2.34, 2.34]}}]}, {"minimum_eV": 0.89, "height_A": -1.68, "nearest_neighbours_A": {"S": [2.24, 2.24, 2.4], "Mo": [2.3]}}, {"hop": "a copy of another by symmetry", "top_eV": 1.08, "images_height_A": [-1.68, -1.96, -2.27, -2.6, -2.8], "images_eV": [0.89, 1.08, 0.58, 0.39, 0.0], "images_cell_moment_muB": [2.0, 2.0, 4.0, 4.0, 6.0]}, {"minimum_eV": 0.0, "height_A": -2.8, "nearest_neighbours_A": {"S": [2.39, 2.39, 2.39], "Mo": [2.81]}}]}, "structures": {"about": "Cartesian positions in Å, from r²SCAN+rVV10, of the guest and of 24 of the sheet's atoms about its way.", "cell": [[15.132, 8.737, 0.0], [-15.132, 8.737, 0.0], [0.0, 0.0, 17.0]], "empty": ["Mo 3.36 1.94 0.00", "S -3.36 3.88 1.50", "S -3.36 3.88 -1.50", "Mo 0.00 1.94 0.00", "S 1.68 0.97 1.50", "S 1.68 0.97 -1.50", "Mo -1.68 4.85 0.00", "S 0.00 3.88 1.50", "S 0.00 3.88 -1.50", "Mo 1.68 4.85 0.00", "Mo 0.00 -3.88 0.00", "Mo -1.68 -0.97 0.00", "S 0.00 -1.94 1.50", "S 0.00 -1.94 -1.50", "Mo 1.68 -0.97 0.00", "S 3.36 -1.94 1.50", "S 3.36 -1.94 -1.50", "S -3.36 -1.94 1.50", "S -3.36 -1.94 -1.50", "S -5.04 0.97 1.50", "S -5.04 0.97 -1.50", "Mo -3.36 1.94 0.00", "S -1.68 0.97 1.50", "S -1.68 0.97 -1.50"], "landing_from_above": ["Cr 0.00 1.94 2.82", "Mo 3.40 1.96 0.01", "S -3.39 3.90 1.50", "S -3.38 3.89 -1.50", "Mo 0.00 1.94 0.01", "S 1.73 0.94 1.52", "S 1.69 0.97 -1.46", "Mo -1.71 4.88 0.01", "S 0.00 3.94 1.52", "S 0.00 3.89 -1.46", "Mo 1.72 4.87 0.01", "Mo 0.00 -3.90 0.00", "Mo -1.69 -1.01 0.01", "S 0.00 -1.97 1.50", "S 0.00 -1.96 -1.50", "Mo 1.68 -1.01 0.01", "S 3.37 -1.96 1.49", "S 3.36 -1.95 -1.50", "S -3.37 -1.96 1.50", "S -3.36 -1.95 -1.50", "S -5.07 0.97 1.49", "S -5.05 0.98 -1.50", "Mo -3.40 1.96 0.01", "S -1.73 0.94 1.52", "S -1.69 0.96 -1.46"], "top_of_the_path": ["Cr -0.29 0.45 1.51", "Mo 3.52 1.97 -0.06", "S -3.35 3.90 1.56", "S -3.33 3.80 -1.42", "Mo 0.42 2.19 -0.14", "S 1.97 1.01 1.52", "S 1.91 0.95 -1.57", "Mo -1.64 4.88 0.02", "S 0.12 4.00 1.46", "S 0.03 4.08 -1.60", "Mo 1.73 4.99 -0.08", "Mo -0.02 -3.86 0.06", "Mo -1.99 -1.17 0.24", "S 0.06 -1.89 1.60", "S -0.07 -1.87 -1.33", "Mo 1.86 -0.96 0.02", "S 3.48 -1.96 1.49", "S 3.43 -1.96 -1.53", "S -3.65 -2.16 1.61", "S -3.48 -2.01 -1.46", "S -5.28 0.93 1.53", "S -5.06 0.95 -1.44", "Mo -3.50 1.90 0.19", "S -2.43 0.62 2.02", "S -1.58 0.94 -0.94"]}, "run_times": ["relaxation with r²SCAN+rVV10 in our DFT code (3 atoms): 6 s on 8 vCPUs (AMD EPYC).", "starting structures, relaxed by the learned potential PET-MAD-S 1.6 (81 atoms): 42 s on 4 vCPUs (AMD EPYC).", "r²SCAN+rVV10 relaxations in our DFT code, with searches for lower electronic states, 14 runs (81 to 82 atoms): 99 to 1,857 s each on 16 vCPUs (AMD EPYC, AMD EPYC 9755, Intel Xeon).", "a search for resting places and paths, by the learned potential PET-MAD-S 1.6 (82 atoms): 1,148 s on 8 vCPUs (AMD EPYC).", "r²SCAN+rVV10 climbing elastic band in our DFT code, with a search for lower electronic states at its top, 5 runs (82 atoms): 2,149 to 3,581 s each on 16 vCPUs (AMD EPYC, Intel Xeon).", "single points in our DFT code, with searches for lower electronic states, by r²SCAN+rVV10, rev-vdW-DF2, RPBE, 5 runs (1 to 82 atoms): 35 to 2,885 s each on 16 vCPUs (AMD EPYC, AMD EPYC 9755, Intel Xeon).", "HSE06+rVV10 single point in our DFT code, started from r²SCAN+rVV10's, with searches for lower electronic states, 3 runs (81 to 82 atoms): 43 to 91 s each on one H100.", "single points in our DFT code, with searches for lower electronic states, by r²SCAN+rVV10 (81 atoms): 861 s on 16 vCPUs (Intel Xeon).", "HSE06+rVV10 single point in our DFT code, started from r²SCAN+rVV10's, with searches for lower electronic states (1 atoms): 17 s on one H200.", "r²SCAN+rVV10 relaxation of the solid metal in our DFT code (2 atoms): 10 s on 8 vCPUs (AMD EPYC)."]}